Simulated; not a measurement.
{"step": "CH3C(CH2)CH2* → tmm* + H*", "abbreviations": {"tmm": "trimethylenemethane, C4H6"}, "face": "Ru(10-15)", "about": "Part of a network of reactions for the thermal atomic layer deposition of Ru on itself. The slab was cut from the crystal at rev-vdW-DF2's lattice (a = 2.711, c = 4.276 Å), and is 7.2 Å thick, with its lowest 50% of atoms held. It has narrow (0001) terraces, between steps of both close-packed sorts. In rev-vdW-DF2's tests of this slab with Cl, CO and an adatom, a finer k-mesh than the energies' moved an energy of adsorption by up to 0.01 eV (0.6%), a wider cell (where the site was the same) by 0.01 eV (0.6%), and more held layers by 0.13 eV (7.0%), where the percentages are of those energies' mean size.", "method": "Plane-wave PAW DFT in our DFT code. rev-vdW-DF2 made the structures and vibrations, from starts that learned potentials proposed, and r²SCAN+rVV10, optB88-vdW and RPBE are single points on those structures. optB88-vdW is close kin to rev-vdW-DF2, so their agreement shows little, and RPBE has no dispersion, so it binds large fragments too weakly. A star marks what is adsorbed. Each fragment is alone in its cell on a clean face, where a film that grows is crowded and rough. Energies are electronic, with no zero-point energy unless they say so. The slab is Ru80, with its lowest 40 atoms held, in a cell of 1.35 nm² by 25 Å, with a dipole correction. Its k-mesh is 2×2 shifted for structures and 3×3 for energies, which are extrapolated from a Gaussian smearing of 0.2 eV. Each energy had a search for lower electronic states. rev-vdW-DF2's also tested for a magnet, and the other methods have spin only where it found one. Wavenumbers are with the slab held still, so by the reduced mass the stretch of a bond to one of its atoms is too low, by up to about half where that atom is much the lighter. Reactants and products are each at their lowest found, and apart, from runs that aren't among those timed here. Atoms count as bonded within 1.22 times the sum of their covalent radii plus 0.1 Å, and hollows of different stacking aren't told apart.", "search": "The learned potential PET-MAD began 18 scans and 40 guesses with the bonds half made, and refined the lowest, which it also tried at 24 other places. Another learned potential climbed from 32 copies of the lowest tops. DFT tried 4 of the lowest paths, and a lower one may exist. Moves between sites and conformers are taken to be faster than the step. One calculator jumped between all these structures, which is the likely cause of any warning on its trajectory's energy.", "known_errors": ["Against 15 barriers of small molecules on Ru, Rh, Ir and NiAl, derived from measurements (three are those of functionals that match molecular beams, one of them RPBE), the mean absolute error was 0.41 eV (46% of the mean size) in rev-vdW-DF2, 0.50 (55%) in r²SCAN+rVV10, 0.35 (39%) in optB88-vdW and 0.16 (18%) in RPBE. On average rev-vdW-DF2 put the 7 from the gas 0.56 eV (77%) too low, the 5 splittings on the surface 0.29 eV (31%) too low and the 3 recombinations 0.28 eV (22%) too high. In rev-vdW-DF2, 29 differences between them of over 0.2 eV (0.87 on average) were 58% off, and 86% had the right sign. So rev-vdW-DF2 missed our pass mark (0.2 eV and 25%, with differences under 50% off and 85% right in sign). RPBE met it. Trends between faces are barely tested. No measured case had a halogen, a precursor or a large ligand, or was on Mo or a silicide.", "A random 162 steps were searched again on PET-MAD alone, about three times as hard and from another seed. In rev-vdW-DF2 its top was over 0.1 eV lower (about 14% of a typical barrier) in 24, and that much higher in 11. Only 10 of the lower ones were converged saddles that lead to the products, and those were at most 0.5 eV lower.", "As a test of the program alone, VASP made r²SCAN+rVV10 single points on the same structures for 1099 steps of smaller fragments without spin. Its barriers differed from our DFT code's by a mean 0.004 eV (0.6% of their mean size), and by at most 0.03."], "outcome": "The top is a saddle that was converged on DFT's forces, with a negative curvature along its mode. DFT relaxations from its two sides gave the structures before and after it. Those could stop at 0.05 eV/Å, so either may be a shelf and no true minimum.", "top_above_the_reactants_eV": {"rev-vdW-DF2": 0.47, "r²SCAN+rVV10": 0.49, "optB88-vdW": 0.52, "RPBE": 0.6, "range": "0.13 eV, 25% of their mean size (0.05 eV without RPBE)"}, "reaction_energy_eV": {"rev-vdW-DF2": -0.27, "r²SCAN+rVV10": -0.31, "optB88-vdW": -0.25, "RPBE": -0.06, "range": "0.25 eV, 112% of their mean size (0.06 eV without RPBE)", "signs": "agree"}, "rates": {"about": "By transition-state theory, at kT/h over the highest in free energy of the top and the two sides, with no tunnelling, diffusion or count of equivalent paths. Where two fragments meet, a constant is per site, and is to be multiplied by both coverages. The adsorbate's atoms vibrate harmonically on a rigid slab, with imaginary modes and those under 50 cm⁻¹ raised to that, which understates the entropy of what is loosely bound.", "°C": [200, 300, 400], "forward": {"rev-vdW-DF2_zero_point_change_to_the_top_eV": -0.12, "rev-vdW-DF2_prefactor_over_the_top_at_300_°C_per_s": "2.1e+12", "log10_rate_constant_per_s": {"rev-vdW-DF2": [8.5, 9.2, 9.7], "r²SCAN+rVV10": [8.3, 9.0, 9.6], "optB88-vdW": [8.0, 8.8, 9.4], "RPBE": [7.2, 8.1, 8.8], "range": [1.3, 1.1, 0.9], "range_without_RPBE": [0.5, 0.4, 0.3]}}, "backward": {"rev-vdW-DF2_zero_point_change_to_the_top_eV": -0.02, "rev-vdW-DF2_prefactor_over_the_top_at_300_°C_per_s": "1.0e+13", "log10_rate_constant_per_s": {"rev-vdW-DF2": [5.2, 6.6, 7.6], "r²SCAN+rVV10": [4.6, 6.1, 7.2], "optB88-vdW": [4.9, 6.4, 7.4], "RPBE": [6.1, 7.3, 8.2], "range": [1.5, 1.2, 1.0], "range_without_RPBE": [0.6, 0.5, 0.4]}}}, "in_rev-vdW-DF2": {"apart": {"CH3C(CH2)CH2*": "C to 2 Ru (×2); C to 1 Ru", "tmm*": "C to 1 Ru (×3)", "H*": "H to 2 Ru"}, "along_the_path": {"before": {"eV_against_the_top_on_the_structures_mesh": -0.38, "parting_C8–H9_Å": 1.1, "bonded": "C to 1 Ru (×2)"}, "top": {"eV_against_the_top_on_the_structures_mesh": 0.0, "parting_C8–H9_Å": 1.48, "bonded": "C to 1 Ru (×4); H to 2 Ru"}, "after": {"eV_against_the_top_on_the_structures_mesh": -0.33, "parting_C8–H9_Å": 2.39, "bonded": "C to 1 Ru (×3); C to 2 Ru; H to 2 Ru"}}, "at_the_top": {"bonds_to_the_slab_Å": {"C1–Ru(s)": [2.13], "C4–Ru(s)": [2.24], "C5–Ru(s)": [2.21], "C8–Ru(s)": [2.3], "H9–Ru(s)": [1.8, 2.0]}, "own_bonds_Å": {"C1–C4": 1.46, "C4–C5": 1.44, "C4–C8": 1.46}, "bader_charge_e": -0.32, "bader_charges_e": {"C1": -0.18, "C4": -0.06, "C5": -0.15, "C8": -0.12}, "work_function_eV": {"clean": 4.87, "with_it": 4.45}, "d_band_centre_of_the_bonded_atoms_when_clean_eV": -1.39, "largest_move_of_a_slab_atom_Å": 0.14, "wavenumbers_cm-1": "682i 91 113 126 322 368 383 408 429 458 604 631 706 833 879 887 918 969 1002 1033 1071 1301 1325 1400 1412 1422 1442 2972 2997 3016 3044 3077 3096", "structure_Å": "C1 0.00 0.00 1.98; H2 0.77 0.59 2.50; H3 -1.02 0.31 2.25; C4 0.22 -1.44 1.99; C5 1.52 -2.06 1.96; H6 1.63 -3.06 2.39; H7 2.40 -1.43 2.03; C8 -0.88 -2.38 1.79; H9 -1.17 -2.73 0.39; H10 -0.79 -3.37 2.26; H11 -1.89 -1.96 1.86; Ru(s) 0.29 0.33 -0.10; Ru(s) 0.55 -2.39 -0.01; Ru(s) -1.76 -2.64 -1.53"}}, "run_times": ["a search for a fragment's poses with the learned potential PET-MAD (91 atoms): 454 s on 16 vCPUs (AMD EPYC).", "a search for a step's saddles with the learned potential PET-MAD (91 atoms): 912 s on 16 vCPUs (Intel Xeon).", "rev-vdW-DF2 search for a saddle and its ends in our DFT code, with the learned potential PET-MAD choosing the steps, 2 runs (91 atoms): 945 to 2,622 s each on 16 vCPUs (Intel Xeon).", "rev-vdW-DF2 relaxation of a slab in our DFT code (80 atoms): 45 s on 16 vCPUs (AMD EPYC).", "rev-vdW-DF2 single point on a slab in our DFT code, with a search for lower electronic states, 3 runs (80 to 91 atoms): 31 to 1,154 s each on 16 vCPUs (AMD EPYC, Intel Xeon).", "r²SCAN+rVV10 single point on a slab in our DFT code, with a search for lower electronic states, 2 runs (80 to 91 atoms): 170 to 246 s each on 16 vCPUs (AMD EPYC).", "optB88-vdW single point on a slab in our DFT code, with a search for lower electronic states, 2 runs (80 to 91 atoms): 45 to 118 s each on 16 vCPUs (AMD EPYC, Intel Xeon).", "RPBE single point on a slab in our DFT code, with a search for lower electronic states, 2 runs (80 to 91 atoms): 39 to 78 s each on 16 vCPUs (AMD EPYC, Intel Xeon).", "searches for saddles and their ends with a learned potential, and not DFT (91 atoms): 22 s on one shared H100.", "rev-vdW-DF2 force constants of an adsorbate by finite differences in our DFT code, 2 runs (91 atoms): 983 to 1,571 s each on 16 vCPUs (AMD EPYC, Intel Xeon)."]}